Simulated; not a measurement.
{"formula": "BaV3O8", "space_group": "P2_1/m", "property": "electronic permittivity and Born charges", "method": {"name": "HSE06 perturbation theory, with the ions held, on the structure from r²SCAN+U (U = 1 eV on V), in its magnetic order", "program": "dft", "known_error": "In our tests of HSE06 on 15 magnetic insulators, beside four in which it gave no value or didn't finish, the electronic permittivity was typically 6% from the measured one, and no crystal's mean error was much over 10%, except in two compounds of Eu, whose values were 20 and 51% too high."}, "notes": ["The indices and the reflectance, at normal incidence, hold well below the gap and above the vibrations, and the polarisability is by Clausius and Mossotti's relation. A single permittivity is a mean over directions, and the single index and the reflectance follow from the mean electronic permittivity. The principal indices are listed lowest first, and the birefringence is their spread.", "Tensors have x along a and y in the plane of a and b, and a Born tensor is that of the atom at its site's listed position, with a row for each direction of the field. An element's sites are numbered in the structure's order.", "The structure's stability wasn't tested in HSE06.", "The remaining notes are on the crystal's structure and ground state.", "r²SCAN+U can choose the wrong magnetic order, or give one to a crystal that really has none.", "A U can give moments to a compound with one d electron that really has none, as it does the metal SrVO₃, and VO₂, whose ions really pair."], "values": {"electronic_permittivity": 4.19, "refractive_index": 2.05, "principal_refractive_indices": [1.997, 2.05, 2.096], "birefringence": 0.099, "reflectance_below_the_gap": 0.118, "electronic_polarisability_Å3_per_formula_unit": 19.9, "electronic_permittivity_tensor": [[4.18, 0, 0.06], [0, 4.39, 0], [0.06, 0, 4.0]], "born_charges_e": [{"site": "Ba", "mean": 2.96, "tensor": [[2.46, 0, 0.03], [0, 2.69, 0], [0.08, 0, 3.72]]}, {"site": "V1", "mean": 4.51, "tensor": [[4.9, 0, -0.01], [0, 4.78, 0], [-0.14, 0, 3.84]]}, {"site": "V2", "mean": 4.44, "tensor": [[5.1, 0, 0.71], [0, 4.32, 0], [-0.17, 0, 3.9]]}, {"site": "V3", "mean": 4.98, "tensor": [[4.42, 0, -0.39], [0, 5.71, 0], [0.6, 0, 4.81]]}, {"site": "O1", "mean": -1.53, "tensor": [[-0.75, 0, -0.14], [0, -0.76, 0], [-0.04, 0, -3.1]]}, {"site": "O2", "mean": -1.68, "tensor": [[-0.96, 0, 0.35], [0, -0.71, 0], [0.49, 0, -3.39]]}, {"site": "O3", "mean": -2.65, "tensor": [[-6.22, 0, -0.57], [0, -0.85, 0], [-0.07, 0, -0.89]]}, {"site": "O4", "mean": -2.07, "tensor": [[-1.28, 0, -0.08], [0, -1.64, 0], [-0.64, 0, -3.3]]}, {"site": "O5", "mean": -2.26, "tensor": [[-1.95, -1.38, 0.61], [-1.47, -3.55, 1.29], [0.3, 0.76, -1.27]]}, {"site": "O6", "mean": -2.22, "tensor": [[-1.89, -1.33, -0.55], [-1.12, -3.23, -1.04], [-0.35, -0.7, -1.53]]}]}, "structure": {"cell": {"a": 7.436, "b": 5.542, "c": 8.218, "beta": 107.2}, "sites": [["Ba", "2e", 0.2142, 0.25, 0.4021], ["V", "2e", 0.0715, 0.25, 0.8644], ["V", "2e", 0.5844, 0.25, 0.8175], ["V", "2e", 0.7055, 0.25, 0.2808], ["O", "2e", 0.1687, 0.25, 0.0697], ["O", "2e", 0.5668, 0.25, 0.0115], ["O", "2e", 0.819, 0.25, 0.813], ["O", "2e", 0.8271, 0.25, 0.4834], ["O", "4f", 0.1335, 0.5022, 0.7742], ["O", "4f", 0.4765, 0.003, 0.6995]], "relaxed_in": "r²SCAN+U (U = 1 eV on V)", "starting_structure": "a calculated one from the Materials Project"}, "ground_state": {"method": "r²SCAN+U", "program": "dft", "energy_above_hull_meV_per_atom": 0, "magnetic_order": "antiferromagnetic"}, "run_times": {"this_property": ["HSE06 single point (48 atoms, 8 k-points, spin-polarised): 13 min on 16 vCPUs (AMD EPYC).", "HSE06 DFPT permittivity and Born charges with their ground state (48 atoms, 8 k-points, spin-polarised): 8.9 h on 16 vCPUs (AMD EPYC).", "Together these used 146 vCPU-hours."]}}